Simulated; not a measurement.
{"formula": "RbMgBr3", "space_group": "P6_3/mmc", "property": "refractive index and optical absorption", "method": {"name": "r²SCAN+rVV10 by independent particles, moved to HSE06's gap, without excitons, local fields, phonons or spin–orbit coupling", "program": "dft", "known_error": "In our tests on 54 crystals with direct gaps over 1.2 eV, it missed the refractive index measured below the gap by 3% on average, while Abbe numbers were about a quarter too high, and absorption near the edge was often only half the measured."}, "notes": ["The onsets rest on HSE06's gap, which is too narrow in such halides, and leave out excitons, which lower a real edge and so take back part of that error. In our tests on five, that gap lay from 1.5 eV under the measured edge of absorption to 0.3 above it.", "The remaining notes are on the crystal's structure and ground state.", "The gap of a halide in r²SCAN+rVV10 is typically 25 to 35% too narrow, by our tests."], "structure": {"cell": {"a": 7.399, "c": 6.412}, "sites": [["Rb", "2c", "1/3", "2/3", 0.25], ["Mg", "2a", 0, 0, 0], ["Br", "6h", 0.835, 0.67, 0.25]], "relaxed_in": "r²SCAN+rVV10", "starting_structure": "a calculated one, made by putting other elements into a structure from the Materials Project or the Crystallography Open Database and relaxing it with the learned potential PET-OMat"}, "values": {"refractive_index_at_long_wavelengths": 1.76, "electronic_permittivity": 3.09, "refractive_index_at_589_nm": 1.79, "birefringence_at_long_wavelengths": 0.004, "birefringence_at_589_nm": 0.004, "abbe_number": 38, "onset_of_direct_absorption_at_1_per_μm_eV": 5.57, "onset_above_band_gap_eV": 0.34, "onset_of_direct_absorption_at_10_per_μm_eV": 6.35, "direct_absorption_at_589_nm_per_μm": 0, "efficiency_of_an_ideal_solar_cell_0.5_μm_thick_by_direct_absorption_percent": 0.0}, "ground_state": {"method": "r²SCAN+rVV10", "program": "dft", "energy_above_hull_meV_per_atom": 0, "magnetic_order": "none"}, "notes_on_the_results": {"notes": ["Every transition is moved up by 0.51 eV, which makes the least direct gap 5.23 eV, as in HSE06. That is also its band gap.", "The transition across r²SCAN+rVV10's least direct gap, at Γ, is forbidden or nearly so: its Kane energy 2|p|²/m is under 0.01 eV. The first transition at that point whose mean Kane energy is 1 eV or more lies 0.32 eV higher.", "Direct absorption that is under 1 per μm, but can still matter in a thick piece, begins at the least direct gap of 5.23 eV.", "Some polarisation reaches 1 per μm at 5.56 eV, and at 5.83 eV all of them do, a spread of 0.27 eV. By axis, it is first reached at 5.56 eV across c and 5.83 eV along c.", "Up to 12 eV, the mean ε₂, smoothed by 0.1 eV, has a peak of 6.5 at 9.2 eV."]}, "run_times": {"this_property": ["HSE06 single point with band energies (10 atoms, 3×3×3 k-mesh, bands at 3 k-points): 8 s on 16 vCPUs (AMD EPYC).", "r²SCAN+rVV10 single point with independent-particle optics (10 atoms, 80 k-points, 94 bands, k·p interpolation between the k-points): 42 s on 4 vCPUs (Intel Xeon).", "r²SCAN+rVV10 single point with independent-particle optics (10 atoms, 80 k-points, 1 k-point for the optics, 30 empty bands): 15 s on 4 vCPUs (Intel Xeon).", "Together these used 5.9 vCPU-minutes."]}}